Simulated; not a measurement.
{"formula": "Ba4CePu3O12", "space_group": "Im-3m", "property": "band gap", "method": {"name": "HSE06, without phonons or spin–orbit coupling", "program": "dft", "known_error": "We have no test on such magnets, and in our tests on four magnetic dioxides of actinides HSE06 missed the measured gap by 0.3 eV on average."}, "notes": ["HSE06 with spin–orbit coupling isn't set up here for magnets.", "Spin–orbit coupling, which is left out, splits a partly filled f shell, and may change this gap markedly.", "The remaining notes are on the crystal's structure and ground state.", "A partly filled 5f shell has several states in r²SCAN, and a calculation can end in one that is up to 0.1 eV per atom above the lowest, with another gap and another ranking of the magnetic orders.", "r²SCAN puts the filled 5f levels of plutonium too high and the empty ones too low, so the real gap may be much wider than r²SCAN's, as it was by 1.5 to 2 eV in our tests of three dioxides.", "The ground state's band edges weren't searched for again with spin–orbit coupling, so its gap with that may be too wide. The ground state's two gaps alone don't show whether spin–orbit coupling has inverted the bands.", "r²SCAN can choose the wrong magnetic order, or give one to a crystal that really has none."], "caution": "The crystal's structure or ground state is in some doubt; see the notes after the results.", "values": {"band_gap_eV": 3.09, "gap_type": null, "least_direct_gap_eV": null, "band_gap_with_spin_orbit_eV": null}, "structure": {"cell": {"a": 8.809}, "sites": [["Ba", "8c", 0.25, 0.25, 0.25], ["Ce", "2a", 0, 0, 0], ["Pu", "6b", 0, 0.5, 0.5], ["O", "12d", 0.25, 0, 0.5], ["O", "12e", 0.2522, 0, 0]], "relaxed_in": "r²SCAN", "starting_structure": "a calculated one from the Alexandria database"}, "ground_state": {"method": "r²SCAN", "program": "dft", "energy_above_hull_meV_per_atom": 46, "band_gap_eV": 0.56, "band_gap_with_spin_orbit_eV": 0.31, "magnetic_order": "antiferromagnetic"}, "notes_on_the_results": {"notes": ["Whether the gap is direct is left open, since the calculated cell, of 40 atoms, is nearly 8 copies of a smaller one, whose bands it folds together.", "The remaining notes are on the crystal's structure and ground state.", "The ground state's moments on plutonium are the spins alone, without the orbital moments that spin–orbit coupling brings. The real moments on plutonium, and their order, may be quite different, or they may vanish."]}, "run_times": {"this_property": ["HSE06 single point with band energies, 2 runs (40 atoms, 3×3×3 k-mesh, bands at 3 k-points, spin-polarised): 9.8 to 10 min each on 32 vCPUs (Intel Xeon).", "PBEsol+U single point, 2 runs (40 atoms, 4 k-points, spin-polarised): 45 to 46 s each on 4 vCPUs (Intel Xeon).", "PBEsol+U search for the lowest filling of the orbitals (40 atoms, 4 k-points, spin-polarised, light settings): 4.6 min on 4 vCPUs (Intel Xeon).", "Together these used 11 vCPU-hours."]}}